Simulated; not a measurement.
{"formula": "MgHgSe2", "space_group": "P3m1", "property": "vacancy", "of": {"defect": "Se vacancy", "site": ["Se", "1a", 0, 0, 0.6283], "charge": 0}, "method": {"name": "r²SCAN+rVV10 supercell, relaxed in a fixed cell", "program": "dft", "known_error": "In 25 pure metals the vacancy's energy was 0.3 eV from the measured one on average and up to 1.1 eV off, and five vacancies other than O's in compounds with a gap were 0.2 to 1.1 eV too low; no alloy or metallic compound was checked, and of magnetic compounds only two oxides, whose O vacancies were 0.3 and 0.9 eV too high."}, "notes": ["It is in a supercell of 72 atoms that repeats every 12.8 Å.", "In the compound the chemical potential of Se is at most its element's, and wherever it is lower, the vacancy costs less by as much.", "Only the neutral defect was calculated, though in a crystal with a gap a charged one may cost less.", "An element's sites are numbered in the order in which the structure lists them.", "The values leave out spin–orbit coupling.", "The remaining notes are on the crystal's structure and ground state.", "Without spin–orbit coupling, a narrow gap in r²SCAN+rVV10 of a compound of Sb, Te, Hg or Tl can be too wide as well as too narrow."], "values": {"formation_energy_with_its_atom_put_in_its_element_eV": 1.74, "the_same_with_no_atom_moved_eV": 2.76, "element_as": "trigonal Se (space group P3_121)", "change_of_net_moment_muB": 0.0}, "structure": {"cell": {"a": 4.279, "c": 6.94}, "sites": [["Mg", "1a", 0, 0, 0], ["Hg", "1b", "1/3", "2/3", 0.4892], ["Se", "1a", 0, 0, 0.6283], ["Se", "1b", "1/3", "2/3", 0.106]], "relaxed_in": "r²SCAN+rVV10", "starting_structure": "a calculated one from the Open Quantum Materials Database"}, "ground_state": {"method": "r²SCAN+rVV10", "program": "dft", "energy_above_hull_meV_per_atom": 38, "magnetic_order": "none"}, "notes_on_the_results": {"notes": ["Of the sites that DFT relaxed, the cheapest is Se1. In the unrelaxed cell, electrons or holes crowd the bands, for which our own rough estimate has taken 0.42 eV off. Without such corrections, relaxing gains 1.45 eV.", "Relaxing moves the nearest atoms: 1 Mg by 1.30 Å outwards; 3 Hg by 0.71 Å inwards. The distances that shorten by 0.4 Å or more, to under 3.6 Å, are 1 Mg–Se from 4.36 to 2.71 Å, 3 Hg–Hg from 4.28 to 2.96 Å and 3 Hg–Mg from 4.20 to 3.46 Å.", "The crystal's gap in r²SCAN+rVV10 is 0.67 eV, and the vacancy leaves no level deep in it, and no free electrons or holes. Its filled levels lie in the valence band or near it, so any electrons that it frees lie that low, which doesn't rule out a deep donor.", "A learned potential (PET-OMat) gave DFT its first guesses. It also pushed the atoms around this vacancy to look for other minima, and the lowest that it reached in that way led DFT to a higher form. From the undistorted crystal, DFT reached the same energy. Also relaxed: Se1 from a pushed guess, 0.03 eV higher (its largest move is Mg's 1.32 Å and its shortest new contact is Hg–Hg at 2.72 Å); Se2, 0.92 eV higher (its largest move is Hg's 1.49 Å and its shortest new contact is Hg–Mg at 3.25 Å)."]}, "run_times": {"this_property": ["The learned potential PET-OMat, relaxations of a supercell with a vacancy (71 atoms, 2 defect positions): 44 s on 16 vCPUs (AMD EPYC).", "r²SCAN+rVV10 relaxation in a fixed cell, 6 runs (9 k-points): from 76 s (72 atoms, 5 steps) to 7.8 min (71 atoms, 11 steps) on 16 vCPUs (Intel Xeon), summing to 18 min.", "r²SCAN+rVV10 single point, 14 runs (71 atoms): from 56 s (9 k-points) to 3.6 min (3×3×3 k-mesh) on 16 vCPUs (Intel Xeon), summing to 29 min.", "r²SCAN+rVV10 single point, 2 runs (4 atoms): 20 s (486 k-points) and 20 s (162 k-points) on 4 vCPUs (Intel Xeon).", "Together these used 13 vCPU-hours.", "Its runs, timed or not, include those on the perfect crystal, but not any shared ones behind its element's energy."]}}